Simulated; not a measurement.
{"formula": "Ni3PdSi4", "space_group": "P2_1/m", "property": "plasma frequency and Fermi velocity", "method": {"name": "r²SCAN", "program": "The DFT code and BoltzTraP2 26.3.1", "known_error": "In our tests on 28 metals, its plasma frequencies missed the measured ones by 13% in the median and were mostly too high, most of all in the magnets Fe and FeSn, at 1.7 and 2.6 times the measured."}, "notes": ["BoltzTraP2 interpolated the bands from 2044 irreducible k-points. The sums over the Fermi surface are at 300 K, without spin–orbit coupling. The plasma frequency is Drude's, unscreened. All electrons are taken to have one mean free path λ, which isn't calculated. Correlations that make electrons heavier are left out."], "structure": {"cell": {"a": 5.247, "b": 3.362, "c": 11.474, "beta": 90.28}, "sites": [["Ni", "2e", 0.0026, 0.25, 0.3509], ["Ni", "2e", 0.5063, 0.25, 0.4103], ["Ni", "2e", 0.5079, 0.25, 0.9006], ["Pd", "2e", 0.0063, 0.25, 0.8412], ["Si", "2e", 0.1786, 0.25, 0.5395], ["Si", "2e", 0.2023, 0.25, 0.0392], ["Si", "2e", 0.6615, 0.25, 0.2203], ["Si", "2e", 0.6766, 0.25, 0.6979]], "relaxed_in": "r²SCAN", "starting_structure": "an ordered model of a disordered alloy, made by putting other elements into a structure from the Materials Project or the Crystallography Open Database and relaxing it with the learned potential PET-OMat"}, "values": {"plasma_frequency_eV": 4.99, "rms_fermi_velocity_1e5_m_per_s": 6.73, "resistivity_times_mean_free_path_1e-16_ohm_m2": 13.7, "lowest_plasma_frequency_eV": 4.36, "highest_plasma_frequency_eV": 5.42, "resistivity_times_mean_free_path_along_best_axis_1e-16_ohm_m2": 11.1, "resistivity_times_mean_free_path_along_worst_axis_1e-16_ohm_m2": 18.2}, "ground_state": {"method": "r²SCAN", "program": "dft", "energy_above_hull_meV_per_atom": 32, "magnetic_order": "none"}, "notes_on_the_results": {"notes": ["The plasma frequency is 5.42 eV along a, 5.13 along b and 4.36 normal to the ab plane, with a root mean square of 4.99.", "The resistivity times λ is 11.1 × 10⁻¹⁶ Ω m² along a, 13.7 along b and 18.2 along c, with a harmonic mean of 13.7."]}, "run_times": {"this_property": ["r²SCAN single point with band energies, 9 runs (16 atoms, 224 k-points): from 13 s (bands at 278 k-points) to 75 s (bands at 320 k-points) on 16 vCPUs, summing to 4.2 min.", "BoltzTraP2, band interpolation and Boltzmann transport, 4 runs (16 atoms, 8 bands): from 7 s (104 irreducible k-points) to 22 s (2,044 irreducible k-points) on 4 vCPUs, summing to 49 s.", "Together these used 71 vCPU-minutes."]}}